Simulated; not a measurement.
{"formula": "Sc4SnBiO", "space_group": "Cmcm", "property": "electric field gradients and quadrupole couplings", "method": {"name": "r²SCAN", "program": "dft", "known_error": "In our tests on 74 crystals, none a known magnet or with a U, 83 quadrupole couplings lay typically 10% from the measured ones, but small ones can be far off, and in four salts with nearly degenerate d orbitals Fe's Mössbauer splittings were mostly 1.6 to 3 times too large."}, "notes": ["The gradients are for atoms at rest. Vzz is the tensor's principal value of largest size. A coupling is the size of eQVzz/h, for the isotope's tabulated quadrupole moment Q (Stone, IAEA, INDC(NDS)-0833, 2021, and for Bi arXiv:2503.19488). A site's number counts its element's sites in the structure's order. The gradients are calculated with harder PAW data than usual, which can change the gradients at elements other than Bi by about a tenth.", "Spin–orbit coupling is left out, which can move the gradients at and beside Sn and Bi. In our tests it moved some heavy elements' by next to nothing, and Bi's in Bi₂Se₃ by over half.", "The gradients are those of the magnetic state, whose order, uneven filling of the orbitals or slight distortion can give a site a gradient or an asymmetry that the structure's symmetry forbids. Where it makes a site's atoms differ, the largest is given. An NQR line leaves out the hyperfine field of that order, which would split it."], "caution": "Some of these results are doubtful; see the notes after them.", "structure": {"cell": {"a": 6.024, "b": 15.925, "c": 6.018}, "sites": [["Sc", "4c", 0, 0.0734, 0.25], ["Sc", "4c", 0, 0.4166, 0.25], ["Sc", "8d", 0.25, 0.25, 0], ["Sn", "4c", 0, 0.8889, 0.25], ["Bi", "4c", 0, 0.6066, 0.25], ["O", "4c", 0, 0.2567, 0.25]], "relaxed_in": "r²SCAN", "starting_structure": "a calculated one from the Alexandria database"}, "values": {"sites": {"Sc1": {"Vzz_1e21_V_per_m2": 1.15, "asymmetry": 0.19, "isotope": "45Sc", "quadrupole_coupling_size_MHz": 6.1, "highest_NQR_line_MHz": 1.3}, "Sc2": {"Vzz_1e21_V_per_m2": -0.97, "asymmetry": 0.98, "isotope": "45Sc", "quadrupole_coupling_size_MHz": 5.18, "highest_NQR_line_MHz": 0.995}, "Sc3": {"Vzz_1e21_V_per_m2": -4.52, "asymmetry": 0.58, "isotope": "45Sc", "quadrupole_coupling_size_MHz": 24.0, "highest_NQR_line_MHz": 4.97}, "Sn": {"Vzz_1e21_V_per_m2": -1.91, "asymmetry": 0.83}, "Bi": {"Vzz_1e21_V_per_m2": -4.61, "asymmetry": 0.37, "Vzz_axis": "along c (towards a neighbouring Sc)", "isotope": "209Bi", "quadrupole_coupling_size_MHz": 47.1, "highest_NQR_line_MHz": 7.76}, "O": {"Vzz_1e21_V_per_m2": 3.34, "asymmetry": 0.02, "isotope": "17O", "quadrupole_coupling_size_MHz": 2.07, "highest_NQR_line_MHz": 0.619}}}, "ground_state": {"method": "r²SCAN", "program": "dft", "energy_above_hull_meV_per_atom": 85, "magnetic_order": "ferromagnetic", "kind_of_order_is_decided_in_this_method": false}, "notes_on_the_results": {"notes": ["By Löwdin's projections, Bi's p orbital along the axis of Vzz holds 1.35 electrons, and the two across it 1.35 each on average. These counts move charge from anions to cations, so they compare only between sites with like neighbours, and to about 0.03 electron. In our tests an imbalance of under 0.2 electron followed the gradient poorly.", "At Sc1, Sc2, Sc3, Sn and O, a coarser mesh of k-points may change the gradient by up to a quarter, or by 0.04 × 10²¹ V/m² where it is small.", "Where the asymmetry is near 1, Vzz's sign and axis say little.", "The remaining notes are on the crystal's structure and ground state.", "The magnetic order is undecided, since the lowest states are too close to rank with confidence. DFT often gives a metal weak moments that the real one lacks, so this one's may not be real."]}, "run_times": {"this_property": ["r²SCAN single point with electric field gradients, 2 runs (14 atoms, spin-polarised, 800 eV cutoff): 65 s (288 k-points) and 5.1 min (672 k-points) on 16 vCPUs.", "r²SCAN single point (14 atoms, 288 k-points, spin-polarised): 41 s on 16 vCPUs (AMD EPYC).", "Together these used 1.8 vCPU-hours."]}}